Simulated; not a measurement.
{"series": "Selective deposition: a molecule's loss from a layer of SiMe₃(NEt₂) [(diethylamino)trimethylsilane] on each surface, by H₂O [water]", "what_changes": "the surface", "about": "These values are gathered from the members' own records, and the series may have further members that aren't given here. A pair of members is compared in the methods that have both. The methods disagree on it if two put it in opposite orders, each by more than any stated margin, and it's otherwise too close to tell if one is within that margin. Signs are counted likewise. A percentage is null where the mean size is within the margin. Agreement between methods doesn't show that they're right.", "quantities": [{"quantity": "the energy of the fastest reaction's top, from the reactants, in eV", "methods_and_checks": ["Each member is the first loss from one small, full layer, of a molecule from its better-held half (or of the nearest pairs, for a disulfide). A molecule's going back as it came is left out of the losses by heat. Which sorts were searched depends on what lies near those molecules, such as a proton of the face's, so a difference between members may be their packings' doing. A lower path, or another reaction altogether, may exist. Plane-wave PAW DFT on slabs in the DFT code. Learned potentials proposed the structures, r²SCAN+rVV10 converged them, and any other method is a single point on those. Energies have no zero-point terms. The fastest of the searched reactions is taken for each member, by transition-state theory at 250 °C and 10 Pa, so its sort can change along the series. No rate can exceed the gas's collisions with a site. A star marks what is bound to the surface, and an amorphous face is one small patch, whose sites may not be typical. A product can fall back until its by-product leaves, or until a further step uses it up, which is assumed to take a second. An H atom that splits off an arriving molecule on a metal is assumed not to return. This method's transition states missed our check against measurements: r²SCAN+rVV10 put 18 of 19, mostly of small molecules on silicon and metals, lower against the gas than experiments do, and was off by 0.38 eV on average (76% of their mean size, or 3.7 decades in a rate at 250 °C), and rev-vdW-DF2 by 0.30 eV (59%). A second check judged r²SCAN+rVV10's mean errors by pass marks that we fixed beforehand. Its measurements are mostly of small molecules, and its desorptions mostly of weakly bound ones, near 200 K. The 55 free-energy barriers to desorption from metals were 22% off, mostly too high, which passes, but is no better than guessing one value for all (rev-vdW-DF2 was 30% off, mostly too low, and misses). Without Au and Ag r²SCAN+rVV10's error is 32%, which would miss. The 31 on bare oxides and graphite were 18% off, which passes (rev-vdW-DF2 was 29% off, and misses). The 20 prefactors of desorption were 1.5 decades off, mostly too high, which only just passes, but is no better than guessing one value for all. The 16 free-energy barriers to a first reaction on metals were 26% off, mostly too low, which misses (rev-vdW-DF2 was 26% off, mostly too low, and misses). The 14 free-energy barriers to a layer's decomposition on metals were 51% off, mostly too high, which misses, and is no better than guessing one value for all (rev-vdW-DF2 was 50% off, and misses). The worst was four times too high, in a perfect layer that left its fragments no free site, and 3 more layers gave no value. The 10 chances that a precursor reacts at a collision were 4.2 decades off, too high in 8, which misses, and is no better than guessing one value for all (rev-vdW-DF2 was 4.0 decades off, too high in 8, and misses). About half of those references are our estimates from the dose that saturates a face, whereas the calculation is for its best site. The 12 chances that H₂ or CH₄ reacts at a collision with a metal were 1.6 decades off, too high in 12, which passes (rev-vdW-DF2 was 1.0 decades off, too high in 10, and passes). The 43 full layers' densities were 27% off, which misses. On metals the outcome was right for 42 of 43 molecules that react on heating, and 18 of 27 that leave whole, which misses. Another 5 of its slowest cases hadn't ended. No rate was checked for a precursor of Mo, Ru or Hf, on a native oxide, or for any precursor on a layer. These are calculated steps on ideal slabs, and no forecast of whether or where a film grows, even where the methods agree. A rule that we built on such steps called 22 of 50 published cases of selective deposition rightly (44%), where always saying “no selectivity” gets 25."], "members": [{"member": "amorphous HfO₂ with 6.7 OH per nm²", "note": "C₃H₉OSi* + H₂O → C₃H₁₀OSi + OH*. In r²SCAN+rVV10 its products lie 0.43 eV above that top, which can matter more to its rate. The layer is crowded, in that its weakest molecule gains 0.3 eV less than a lone one in r²SCAN+rVV10. Any one molecule's loss can relieve that, so a fast loss may only thin the layer.", "r²SCAN+rVV10": 0.0, "rev-vdW-DF2": 0.12, "optB88-vdW": 0.05, "HSE06-D3(BJ)": 0.14, "ωB97M-V": 0.05}, {"member": "bare Ru(0001)", "note": "C₇H₁₈NSi* + H₂O → SiMe₃(NEt₂) + OH*. Its cell is the wider one. The face has rearranged under the bound molecule, in that 2 of its Ru–C and 1 of its Ru–H bonds parted. The binding includes that, and no barrier to it was searched for. The layer is crowded, in that its weakest molecule gains 0.8 eV less than a lone one in r²SCAN+rVV10. Any one molecule's loss can relieve that, so a fast loss may only thin the layer.", "r²SCAN+rVV10": 0.52, "rev-vdW-DF2": 0.69, "optB88-vdW": 0.63}, {"member": "bare W(110)", "note": "C₇H₁₈NSi* + H₂O → SiMe₃(NEt₂) + OH*. Its cell is the wider one. The layer is crowded, in that its weakest molecule gains 0.3 eV less than a lone one in r²SCAN+rVV10. Any one molecule's loss can relieve that, so a fast loss may only thin the layer. ", "r²SCAN+rVV10": 0.67, "rev-vdW-DF2": 0.73, "optB88-vdW": 0.58}], "agreement": {"margin": 0.03, "all methods": {"on_each_member's_sign": {"agree": 2, "disagree": 0, "too_close_to_tell": 1}, "on_each_pair's_order": {"agree": 2, "disagree": 1}}, "rev-vdW-DF2 against r²SCAN+rVV10": {"on_each_member's_sign": {"agree": 2, "disagree": 0, "too_close_to_tell": 1}, "on_each_pair's_order": {"agree": 3, "disagree": 0}, "mean_difference": 0.117, "mean_absolute_difference_as_percent_of_the_mean_size": 29.4, "mean_absolute_difference_in_changes_between_members_as_percent_of_their_mean_size": 16.4}, "optB88-vdW against r²SCAN+rVV10": {"on_each_member's_sign": {"agree": 2, "disagree": 0, "too_close_to_tell": 1}, "on_each_pair's_order": {"agree": 2, "disagree": 1}, "mean_difference": 0.0233, "mean_absolute_difference_as_percent_of_the_mean_size": 21.0, "mean_absolute_difference_in_changes_between_members_as_percent_of_their_mean_size": 29.9}}}, {"quantity": "the fastest reaction's barrier from the bound molecule, in eV", "methods_and_checks": ["Each member is the first loss from one small, full layer, of a molecule from its better-held half (or of the nearest pairs, for a disulfide). A molecule's going back as it came is left out of the losses by heat. Which sorts were searched depends on what lies near those molecules, such as a proton of the face's, so a difference between members may be their packings' doing. A lower path, or another reaction altogether, may exist. Plane-wave PAW DFT on slabs in the DFT code. Learned potentials proposed the structures, r²SCAN+rVV10 converged them, and any other method is a single point on those. Energies have no zero-point terms. The fastest of the searched reactions is taken for each member, by transition-state theory at 250 °C and 10 Pa, so its sort can change along the series. No rate can exceed the gas's collisions with a site. A star marks what is bound to the surface, and an amorphous face is one small patch, whose sites may not be typical. A product can fall back until its by-product leaves, or until a further step uses it up, which is assumed to take a second. An H atom that splits off an arriving molecule on a metal is assumed not to return. This method's transition states missed our check against measurements: r²SCAN+rVV10 put 18 of 19, mostly of small molecules on silicon and metals, lower against the gas than experiments do, and was off by 0.38 eV on average (76% of their mean size, or 3.7 decades in a rate at 250 °C), and rev-vdW-DF2 by 0.30 eV (59%). A second check judged r²SCAN+rVV10's mean errors by pass marks that we fixed beforehand. Its measurements are mostly of small molecules, and its desorptions mostly of weakly bound ones, near 200 K. The 55 free-energy barriers to desorption from metals were 22% off, mostly too high, which passes, but is no better than guessing one value for all (rev-vdW-DF2 was 30% off, mostly too low, and misses). Without Au and Ag r²SCAN+rVV10's error is 32%, which would miss. The 31 on bare oxides and graphite were 18% off, which passes (rev-vdW-DF2 was 29% off, and misses). The 20 prefactors of desorption were 1.5 decades off, mostly too high, which only just passes, but is no better than guessing one value for all. The 16 free-energy barriers to a first reaction on metals were 26% off, mostly too low, which misses (rev-vdW-DF2 was 26% off, mostly too low, and misses). The 14 free-energy barriers to a layer's decomposition on metals were 51% off, mostly too high, which misses, and is no better than guessing one value for all (rev-vdW-DF2 was 50% off, and misses). The worst was four times too high, in a perfect layer that left its fragments no free site, and 3 more layers gave no value. The 10 chances that a precursor reacts at a collision were 4.2 decades off, too high in 8, which misses, and is no better than guessing one value for all (rev-vdW-DF2 was 4.0 decades off, too high in 8, and misses). About half of those references are our estimates from the dose that saturates a face, whereas the calculation is for its best site. The 12 chances that H₂ or CH₄ reacts at a collision with a metal were 1.6 decades off, too high in 12, which passes (rev-vdW-DF2 was 1.0 decades off, too high in 10, and passes). The 43 full layers' densities were 27% off, which misses. On metals the outcome was right for 42 of 43 molecules that react on heating, and 18 of 27 that leave whole, which misses. Another 5 of its slowest cases hadn't ended. No rate was checked for a precursor of Mo, Ru or Hf, on a native oxide, or for any precursor on a layer. These are calculated steps on ideal slabs, and no forecast of whether or where a film grows, even where the methods agree. A rule that we built on such steps called 22 of 50 published cases of selective deposition rightly (44%), where always saying “no selectivity” gets 25."], "members": [{"member": "amorphous HfO₂ with 6.7 OH per nm²", "note": "C₃H₉OSi* + H₂O → C₃H₁₀OSi + OH*. In r²SCAN+rVV10 its products lie 0.43 eV above that top, which can matter more to its rate. The layer is crowded, in that its weakest molecule gains 0.3 eV less than a lone one in r²SCAN+rVV10. Any one molecule's loss can relieve that, so a fast loss may only thin the layer.", "r²SCAN+rVV10": 0.8, "rev-vdW-DF2": 0.9, "optB88-vdW": 0.86, "HSE06-D3(BJ)": 0.92, "ωB97M-V": 0.8}, {"member": "bare Ru(0001)", "note": "C₇H₁₈NSi* + H₂O → SiMe₃(NEt₂) + OH*. Its cell is the wider one. The face has rearranged under the bound molecule, in that 2 of its Ru–C and 1 of its Ru–H bonds parted. The binding includes that, and no barrier to it was searched for. The layer is crowded, in that its weakest molecule gains 0.8 eV less than a lone one in r²SCAN+rVV10. Any one molecule's loss can relieve that, so a fast loss may only thin the layer.", "r²SCAN+rVV10": 0.69, "rev-vdW-DF2": 0.73, "optB88-vdW": 0.79}, {"member": "bare W(110)", "note": "C₇H₁₈NSi* + H₂O → SiMe₃(NEt₂) + OH*. Its cell is the wider one. The layer is crowded, in that its weakest molecule gains 0.3 eV less than a lone one in r²SCAN+rVV10. Any one molecule's loss can relieve that, so a fast loss may only thin the layer. ", "r²SCAN+rVV10": 0.99, "rev-vdW-DF2": 0.94, "optB88-vdW": 0.83}], "agreement": {"margin": 0.03, "all methods": {"on_each_member's_sign": {"agree": 3, "disagree": 0}, "on_each_pair's_order": {"agree": 2, "disagree": 0, "too_close_to_tell": 1}}, "rev-vdW-DF2 against r²SCAN+rVV10": {"on_each_member's_sign": {"agree": 3, "disagree": 0}, "on_each_pair's_order": {"agree": 3, "disagree": 0}, "mean_difference": 0.03, "mean_absolute_difference_as_percent_of_the_mean_size": 7.7, "mean_absolute_difference_in_changes_between_members_as_percent_of_their_mean_size": 50.0}, "optB88-vdW against r²SCAN+rVV10": {"on_each_member's_sign": {"agree": 3, "disagree": 0}, "on_each_pair's_order": {"agree": 2, "disagree": 0, "too_close_to_tell": 1}, "mean_difference": 0.0, "mean_absolute_difference_as_percent_of_the_mean_size": 12.9, "mean_absolute_difference_in_changes_between_members_as_percent_of_their_mean_size": 86.7}}}, {"quantity": "the fastest reaction's effective free-energy barrier G at 250 °C and 10 Pa, in eV, such that its rate for a site is (kT/h) exp(−G/kT)", "methods_and_checks": ["Each member is the first loss from one small, full layer, of a molecule from its better-held half (or of the nearest pairs, for a disulfide). A molecule's going back as it came is left out of the losses by heat. Which sorts were searched depends on what lies near those molecules, such as a proton of the face's, so a difference between members may be their packings' doing. A lower path, or another reaction altogether, may exist. Plane-wave PAW DFT on slabs in the DFT code. Learned potentials proposed the structures, r²SCAN+rVV10 converged them, and any other method is a single point on those. Energies have no zero-point terms. The fastest of the searched reactions is taken for each member, by transition-state theory at 250 °C and 10 Pa, so its sort can change along the series. No rate can exceed the gas's collisions with a site. A star marks what is bound to the surface, and an amorphous face is one small patch, whose sites may not be typical. A product can fall back until its by-product leaves, or until a further step uses it up, which is assumed to take a second. An H atom that splits off an arriving molecule on a metal is assumed not to return. This method's transition states missed our check against measurements: r²SCAN+rVV10 put 18 of 19, mostly of small molecules on silicon and metals, lower against the gas than experiments do, and was off by 0.38 eV on average (76% of their mean size, or 3.7 decades in a rate at 250 °C), and rev-vdW-DF2 by 0.30 eV (59%). A second check judged r²SCAN+rVV10's mean errors by pass marks that we fixed beforehand. Its measurements are mostly of small molecules, and its desorptions mostly of weakly bound ones, near 200 K. The 55 free-energy barriers to desorption from metals were 22% off, mostly too high, which passes, but is no better than guessing one value for all (rev-vdW-DF2 was 30% off, mostly too low, and misses). Without Au and Ag r²SCAN+rVV10's error is 32%, which would miss. The 31 on bare oxides and graphite were 18% off, which passes (rev-vdW-DF2 was 29% off, and misses). The 20 prefactors of desorption were 1.5 decades off, mostly too high, which only just passes, but is no better than guessing one value for all. The 16 free-energy barriers to a first reaction on metals were 26% off, mostly too low, which misses (rev-vdW-DF2 was 26% off, mostly too low, and misses). The 14 free-energy barriers to a layer's decomposition on metals were 51% off, mostly too high, which misses, and is no better than guessing one value for all (rev-vdW-DF2 was 50% off, and misses). The worst was four times too high, in a perfect layer that left its fragments no free site, and 3 more layers gave no value. The 10 chances that a precursor reacts at a collision were 4.2 decades off, too high in 8, which misses, and is no better than guessing one value for all (rev-vdW-DF2 was 4.0 decades off, too high in 8, and misses). About half of those references are our estimates from the dose that saturates a face, whereas the calculation is for its best site. The 12 chances that H₂ or CH₄ reacts at a collision with a metal were 1.6 decades off, too high in 12, which passes (rev-vdW-DF2 was 1.0 decades off, too high in 10, and passes). The 43 full layers' densities were 27% off, which misses. On metals the outcome was right for 42 of 43 molecules that react on heating, and 18 of 27 that leave whole, which misses. Another 5 of its slowest cases hadn't ended. No rate was checked for a precursor of Mo, Ru or Hf, on a native oxide, or for any precursor on a layer. These are calculated steps on ideal slabs, and no forecast of whether or where a film grows, even where the methods agree. A rule that we built on such steps called 22 of 50 published cases of selective deposition rightly (44%), where always saying “no selectivity” gets 25."], "members": [{"member": "amorphous HfO₂ with 6.7 OH per nm²", "note": "C₃H₉OSi* + H₂O → C₃H₁₀OSi + OH*. In r²SCAN+rVV10 its products lie 0.43 eV above that top, which can matter more to its rate. In r²SCAN+rVV10 that rate is 10^0.8 s⁻¹. The layer is crowded, in that its weakest molecule gains 0.3 eV less than a lone one in r²SCAN+rVV10. Any one molecule's loss can relieve that, so a fast loss may only thin the layer.", "r²SCAN+rVV10": 1.27, "rev-vdW-DF2": 1.4, "optB88-vdW": 1.33, "HSE06-D3(BJ)": 1.42, "ωB97M-V": 1.33}, {"member": "bare Ru(0001)", "note": "C₇H₁₈NSi* + H₂O → SiMe₃(NEt₂) + OH*. In r²SCAN+rVV10 that rate is 10^-3.3 s⁻¹. Its cell is the wider one. The face has rearranged under the bound molecule, in that 2 of its Ru–C and 1 of its Ru–H bonds parted. The binding includes that, and no barrier to it was searched for. The layer is crowded, in that its weakest molecule gains 0.8 eV less than a lone one in r²SCAN+rVV10. Any one molecule's loss can relieve that, so a fast loss may only thin the layer.", "r²SCAN+rVV10": 1.69, "rev-vdW-DF2": 1.86, "optB88-vdW": 1.8}, {"member": "bare W(110)", "note": "C₇H₁₈NSi* + H₂O → SiMe₃(NEt₂) + OH*. In r²SCAN+rVV10 that rate is 10^-5.3 s⁻¹. Its cell is the wider one. The layer is crowded, in that its weakest molecule gains 0.3 eV less than a lone one in r²SCAN+rVV10. Any one molecule's loss can relieve that, so a fast loss may only thin the layer. ", "r²SCAN+rVV10": 1.9, "rev-vdW-DF2": 1.96, "optB88-vdW": 1.81}], "agreement": {"margin": 0.05, "all methods": {"on_each_member's_sign": {"agree": 3, "disagree": 0}, "on_each_pair's_order": {"agree": 2, "disagree": 0, "too_close_to_tell": 1}}, "rev-vdW-DF2 against r²SCAN+rVV10": {"on_each_member's_sign": {"agree": 3, "disagree": 0}, "on_each_pair's_order": {"agree": 3, "disagree": 0}, "mean_difference": 0.12, "mean_absolute_difference_as_percent_of_the_mean_size": 7.4, "mean_absolute_difference_in_changes_between_members_as_percent_of_their_mean_size": 17.5}, "optB88-vdW against r²SCAN+rVV10": {"on_each_member's_sign": {"agree": 3, "disagree": 0}, "on_each_pair's_order": {"agree": 2, "disagree": 0, "too_close_to_tell": 1}, "mean_difference": 0.0267, "mean_absolute_difference_as_percent_of_the_mean_size": 5.3, "mean_absolute_difference_in_changes_between_members_as_percent_of_their_mean_size": 31.7}}}]}